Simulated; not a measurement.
{"formula": "Cu2ZnSiSe4", "space_group": "Pmn2_1", "property": "vacancy", "of": {"defect": "Si vacancy", "ends_as": "Cu on Si's site beside a vacancy of Cu", "charge": 0}, "method": {"name": "r²SCAN supercell, relaxed in a fixed cell", "program": "dft", "known_error": "In 25 pure metals the vacancy's energy was 0.3 eV from the measured one on average and up to 1.1 eV off, and five vacancies other than O's in compounds with a gap were 0.2 to 1.1 eV too low; no alloy or metallic compound was checked, and of magnetic compounds only two oxides, whose O vacancies were 0.3 and 0.9 eV too high."}, "notes": ["It is in a supercell of 64 atoms that repeats every 12.1 Å.", "In the compound the chemical potential of Si is at most its element's, and wherever it is lower, the vacancy costs less by as much.", "This functional tends to spread holes that may really be localised, with a distortion and a deep level, and no starting structure was made to localise a single one.", "Only the neutral defect was calculated, though in a crystal with a gap a charged one may cost less.", "The remaining notes are on the crystal's structure and ground state.", "r²SCAN puts Cu's and Ag's filled d levels too high, so such a compound's gap is typically 0.6 to 1.1 eV too narrow, and can close."], "values": {"formation_energy_with_its_atom_put_in_its_element_eV": 1.61, "the_same_with_no_atom_moved_eV": 3.35, "element_as": "Si (space group Fd-3m)", "change_of_net_moment_muB": null}, "structure": {"cell": {"a": 7.738, "b": 6.772, "c": 6.452}, "sites": [["Cu", "4b", 0.2478, 0.1732, 0], ["Zn", "2a", 0, 0.3484, 0.4898], ["Si", "2a", 0, 0.6687, 0.9899], ["Se", "2a", 0, 0.3493, 0.8726], ["Se", "2a", 0, 0.6813, 0.3471], ["Se", "4b", 0.2399, 0.8369, 0.8703]], "relaxed_in": "r²SCAN", "starting_structure": "a calculated one from the Materials Project"}, "ground_state": {"method": "r²SCAN", "program": "dft", "energy_above_hull_meV_per_atom": 4, "magnetic_order": "none"}, "notes_on_the_results": {"notes": ["Relaxing moves the nearest atoms: 4 Se by 0.05 Å outwards on average. One Cu atom moves into the empty site and leaves its own, so the defect is an antisite beside a vacancy of Cu. The distances that shorten by 0.4 Å or more, to under 3.6 Å, are 1 Cu–Se from 5.96 to 2.35 Å and 2 Cu–Se from 4.47 to 2.36 Å.", "It has no moment. A state with another net moment lies within 0.01 eV of this one, so its moment is unsure. The crystal's gap in r²SCAN is 0.92 eV, and the vacancy leaves 4.0 holes in the valence band or near it. Electrons or holes crowd the band of so small a cell, and an estimate of that, 0.42 eV, has been taken off the energy. Even so, the vacancy's energy can lie 0.5 eV from a lone one's.", "A learned potential (PET-OMat) gave DFT its first guess, and found no other low minimum by pushing the atoms around this vacancy. Six further starting structures for DFT had a new bond or two between the vacancy's anions. Those gave no clearly lower form. The potential also relaxed nearby atoms of other elements into the empty site. Only its lowest result was a further starting structure for DFT, with one Cu moved in from 3.9 Å away. That led to the lowest form. No run began with a new bond between the anions around the site that the Cu left, which might lower the form with the moved Cu. A form with the site still empty could persist behind a barrier, which wasn't calculated. Such a search can miss a still lower form. Also relaxed: the same site from its first guess, 1.13 eV higher (its largest move is Zn's 0.20 Å)."]}, "run_times": {"this_property": ["The learned potential PET-OMat, relaxations of a supercell with a vacancy (63 atoms, 1 defect position): 24 s on 16 vCPUs (Intel Xeon).", "r²SCAN relaxation in a fixed cell, 9 runs (2×2×2 k-mesh): from 51 s (63 atoms, 5 steps) to 2.1 min (63 atoms, 8 steps) on 16 vCPUs, summing to 15 min.", "r²SCAN single point, 16 runs (63 atoms): from 40 s (2×2×2 k-mesh) to 3.1 min (2×2×2 k-mesh, spin-polarised) on 16 vCPUs, summing to 34 min.", "r²SCAN single point, 7 runs: from 23 s (16 atoms, 32 k-points) to 13 min (63 atoms, 2×2×2 k-mesh, spin-polarised) on 4 vCPUs (Intel Xeon), summing to 49 min.", "Together these used 16 vCPU-hours.", "Its runs, timed or not, include those on the perfect crystal, but not any shared ones behind its element's energy.", "Besides those, the learned potential PET-OMat, relaxations with an atom of another element moved into the empty site: 3 min on 16 vCPUs (Intel Xeon), for 64 vacancies at once."]}}